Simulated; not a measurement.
{"formula": "AuMo6Se6", "space_group": "C2/m", "property": "relaxed structure and formation energy", "method": {"name": "r²SCAN+rVV10", "program": "dft", "known_error": "On layered crystals in our tests, it missed measured formation enthalpies by 0.08 eV per atom and volumes by 1.9% on average. Its competing phases and elements may have used any of our builds. Put on one zero, their energies agreed within 0.13 meV per atom in nine of ten, but about one magnetic run in fifty ended in another state."}, "notes": ["The values with spin–orbit coupling rest on a further run, with no atom moved. All the others leave it out.", "The hull is built from a list of measured and predicted phases of these elements, in the same method. Most of those were relaxed by a learned potential and then loosely by DFT, which in a few left the potential's cell as it was.", "In our tests the cohesive energies of 22 transition metals missed by 0.4 eV per atom on average, and a compound carries its elements' errors in proportion.", "The states at the Fermi level are averaged over about 0.1 eV.", "A label such as Mo1 counts that element's sites, in the structure's order.", "The formation energy is relative to fcc Au, bcc Mo and trigonal Se.", "Our list of phases has no other structure of this formula, so none was compared."], "values": {"formation_energy_eV_per_atom": -0.405, "energy_above_hull_meV_per_atom": 117, "cohesive_energy_eV_per_atom": 4.72, "band_gap_eV": 0.0, "states_at_fermi_level_per_eV_per_atom": 0.38, "unenhanced_sommerfeld_coefficient_mJ_per_K2_per_mol_of_atoms": 0.89, "density_g_per_cm3": 7.35, "volume_Å3_per_atom": 21.66, "magnetic_order": "none", "formation_energy_with_spin_orbit_eV_per_atom": -0.399, "band_gap_with_spin_orbit_eV": 0.0, "states_at_fermi_level_with_spin_orbit_per_eV_per_atom": 0.39, "dimensions_of_bonding": 2, "is_polar": false, "nearest_neighbours_Å": {"Au–Se": 2.51, "Mo–Se": 2.56}, "neighbours": {"Au": "6 Se (2 at 2.51 and 4 at 3.15 Å, the nearest two 180° apart) and 2 Mo at 3.03 Å", "Mo1": "4 Se (1 at 2.60, 2 at 2.68 and 1 at 2.74 Å), 6 Mo at 2.65 to 2.72 Å and 1 Au at 3.03 Å", "Mo2": "4 Se (1 at 2.59, 1 at 2.65 and 2 at 2.74 Å) and 6 Mo (1 at 2.65, 1 at 2.66 and 4 at 2.71 Å)", "Mo3": "4 Se (1 at 2.56, 1 at 2.64 and 2 at 2.67 Å) and 6 Mo (2 at 2.65, 2 at 2.71 and 2 at 2.72 Å)", "Se1": "4 Mo (1 at 2.59, 1 at 2.60 and 2 at 2.67 Å)", "Se2": "1 Au at 2.51 Å and 4 Mo (1 at 2.64 and 3 at 2.74 Å)", "Se3": "4 Mo (1 at 2.56, 1 at 2.65 and 2 at 2.68 Å) and 2 Au at 3.15 Å"}, "lowest_mixture_of_other_formulas": [{"formula": "MoSe2", "space_group": "R3m", "share_of_atoms": 0.692, "formation_energy_eV_per_atom": -0.754, "structure_is_from": "the Materials Project"}, {"formula": "Mo", "share_of_atoms": 0.231}, {"formula": "Au", "share_of_atoms": 0.077}], "energy_above_that_mixture_meV_per_atom": 117}, "structure": {"cell": {"a": 16.332, "b": 4.471, "c": 8.809, "beta": 118.91}, "sites": [["Au", "2a", 0, 0, 0], ["Mo", "4i", 0.1431, 0, 0.3815], ["Mo", "4i", 0.2916, 0, 0.6971], ["Mo", "4i", 0.3143, 0, 0.4189], ["Se", "4i", 0.124, 0, 0.6575], ["Se", "4i", 0.1721, 0, 0.0996], ["Se", "4i", 0.4595, 0, 0.72]], "relaxed_in": "r²SCAN+rVV10", "before_relaxation": {"source": "a guess, made by putting other elements into a known structure and scaling its cell", "space_group": "C2/m", "cell": {"a": 17.206, "b": 4.521, "c": 9.001, "beta": 118.75}, "sites": [["Au", "2a", 0, 0, 0], ["Mo", "4i", 0.1516, 0, 0.3768], ["Mo", "4i", 0.2844, 0, 0.6898], ["Mo", "4i", 0.3157, 0, 0.4315], ["Se", "4i", 0.1138, 0, 0.642], ["Se", "4i", 0.1836, 0, 0.0987], ["Se", "4i", 0.4604, 0, 0.7474]]}}, "notes_on_the_results": {"notes": ["DFT reaches this structure both by itself and after a learned potential has taken the relaxation's first steps. No distortion of lower symmetry was looked for, except any that an order of spins or orbitals brings, so the crystal may be unstable against one.", "Through its 6 Se, Au shares faces with 2 Mo, edges with 2 Au and 4 Mo, and corners with 10 Mo. Through its 4 Se, Mo1 shares a face with 1 Au, edges with 4 Mo, and corners with 2 Au and 4 Mo (Mo–Se–Mo 59 to 113°). Through its 4 Se, Mo2 shares edges with 2 Au and 4 Mo, and corners with 4 Mo (Mo–Se–Mo 61 to 109°). Through its 4 Se, Mo3 shares edges with 4 Mo, and corners with 3 Au and 4 Mo (Mo–Se–Mo 59 to 114°).", "The strongest bonds, judged by their lengths, form layers, and the shortest contact between those is Se–Se at 3.58 Å.", "No lower state came from starting with parallel spins."]}, "run_times": {"relaxation_and_ground_state": ["The learned potential PET-MAD, first guess at the structure, which DFT may not use (13 atoms): 17 s on 4 vCPUs (AMD EPYC).", "r²SCAN+rVV10 single point, 2 runs (13 atoms, 36 k-points, spin-polarised): 26 to 32 s each on 4 vCPUs (Intel Xeon).", "r²SCAN+rVV10 single point, 3 runs (13 atoms, 120 k-points, light settings): from 9 s to 19 s (spin-polarised) on 16 vCPUs (Intel Xeon), summing to 44 s.", "r²SCAN+rVV10 relaxation, 4 runs (13 atoms): from 15 s (60 k-points, 5 steps) to 45 s (324 k-points, 4 steps) on 16 vCPUs (Intel Xeon), summing to 1.9 min.", "r²SCAN+rVV10 single point with band energies (13 atoms, 200 k-points, bands at 214 k-points): 83 s on 16 vCPUs (Intel Xeon).", "r²SCAN+rVV10 single point with density of states (13 atoms, 80 k-points, 640-point k-mesh for the density of states): 18 s on 16 vCPUs (Intel Xeon).", "r²SCAN+rVV10+SOC single point with density of states (13 atoms, 80 k-points, 640-point k-mesh for the density of states): 85 s on 16 vCPUs (Intel Xeon).", "Together these used 96 vCPU-minutes."]}}